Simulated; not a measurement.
{"series": "Loss of NHtBu from Si(NHtBu)ₙH₄₋ₙ as a radical, in the gas", "what_changes": "the number of NHtBu ligands, n", "about": "These values are gathered from the members' own records, and the series may have further members that aren't given here. A pair of members is compared in the methods that have both. The methods disagree on it if two put it in opposite orders, each by more than any stated margin, and it's otherwise too close to tell if one is within that margin. Signs are counted likewise. A percentage is null where the mean size is within the margin. Agreement between methods doesn't show that they're right.", "quantities": [{"quantity": "the reaction's enthalpy at 298 K, in kJ/mol", "methods_and_checks": ["Single points, in Gaussian bases, on PBE0-D3(BJ) structures, with shared vibrational and spin–orbit terms. CCSD(T) is in a triple-zeta basis, with MP2's correction to quadruple zeta. A member may never have been made. The check that follows covers only the members that are marked as within it. On 36 measured main-group bond enthalpies (nearly all to H, halogens or alkyls, and none of them to Ga or In), ωB97M-V is off by a mean of 10 kJ/mol (3.1%), and passes the marks that were set beforehand."], "members": [{"member": "SiH3(NHtBu)", "ωB97M-V": 407.6, "PBE0-D3(BJ)": 384.0, "r²SCAN-D4": 370.1, "ωB97M(2)": 408.5, "CCSD(T)": 401.4}, {"member": "SiH2(NHtBu)2", "ωB97M-V": 425.4, "PBE0-D3(BJ)": 397.9, "r²SCAN-D4": 384.5, "ωB97M(2)": 425.4, "CCSD(T)": 419.7}, {"member": "Si(NHtBu)4", "ωB97M-V": 441.8, "PBE0-D3(BJ)": 407.6, "r²SCAN-D4": 391.1, "ωB97M(2)": 435.7}], "agreement": {"margin": 4.0, "all methods": {"on_each_member's_sign": {"agree": 3, "disagree": 0}, "on_each_pair's_order": {"agree": 3, "disagree": 0}}, "PBE0-D3(BJ) against ωB97M-V": {"on_each_member's_sign": {"agree": 3, "disagree": 0}, "on_each_pair's_order": {"agree": 3, "disagree": 0}, "mean_difference": -28.4, "mean_absolute_difference_as_percent_of_the_mean_size": 6.7, "mean_absolute_difference_in_changes_between_members_as_percent_of_their_mean_size": 31.0}, "r²SCAN-D4 against ωB97M-V": {"on_each_member's_sign": {"agree": 3, "disagree": 0}, "on_each_pair's_order": {"agree": 3, "disagree": 0}, "mean_difference": -43.0, "mean_absolute_difference_as_percent_of_the_mean_size": 10.1, "mean_absolute_difference_in_changes_between_members_as_percent_of_their_mean_size": 38.6}, "ωB97M(2) against ωB97M-V": {"on_each_member's_sign": {"agree": 3, "disagree": 0}, "on_each_pair's_order": {"agree": 3, "disagree": 0}, "mean_difference": -1.73, "mean_absolute_difference_as_percent_of_the_mean_size": 0.5, "mean_absolute_difference_in_changes_between_members_as_percent_of_their_mean_size": 20.5}, "CCSD(T) against ωB97M-V": {"on_each_member's_sign": {"agree": 2, "disagree": 0}, "on_each_pair's_order": {"agree": 1, "disagree": 0}, "mean_difference": -5.95, "mean_absolute_difference_as_percent_of_the_mean_size": 1.4, "mean_absolute_difference_in_changes_between_members_as_percent_of_their_mean_size": 2.8}}}, {"quantity": "the length of the bond that breaks, in Å", "methods_and_checks": ["Relaxed in PBE0-D3(BJ), in the DFT code. On 33 measured gas-phase bond lengths, PBE0-D3(BJ) is off by a mean of 0.009 Å (0.5%), and passes the marks that were set beforehand."], "members": [{"member": "SiH3(NHtBu)", "PBE0-D3(BJ)": 1.718}, {"member": "SiH2(NHtBu)2", "PBE0-D3(BJ)": 1.719}, {"member": "Si(NHtBu)4", "PBE0-D3(BJ)": 1.717}]}]}